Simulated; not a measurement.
{"formula": "Mg8RhCu2", "space_group": "C2/m", "property": "optical response and colour of a metal", "method": {"name": "r²SCAN", "program": "dft", "known_error": "In our tests on 21 metals, its reflectance near 633 nm missed the measured one by 4 percentage points in the median, but by 19 to 28 in copper, TiN and AuAl₂, and in an earlier test by 38 in VN."}, "notes": ["The spectrum is that of independent particles, without local fields or spin–orbit coupling. The free electrons' damping isn't calculated, but taken as 0.1 eV. The transitions between bands are smeared by 0.1 eV, and their lifetimes, which would smooth peaks and dips, are left out.", "A reflectance is a flat surface's at normal incidence, and the colour is that of its mirror reflection in daylight. They and ε are means over polarisations. The film is free-standing and has that mean ε, and the sunlight is AM1.5G. The sphere is far smaller than the wavelength, and a value for a range is a mean over photon energy. The dip is the lowest clear local minimum from 390 to 750 nm, and its place is only rough.", "The lowest plasmon is taken as the first energy at which ε₁ rises through zero with an ε₂ under 2, or under 5 if that zero is sharp. The strongest peak of energy loss can lie far higher. Over 8 eV ε₁ often grazes zero, so the plasmon can be many eV wide, and another zero could have counted. Its energy hasn't been tested against measurement."], "values": {"unscreened_plasma_energy_of_free_electrons_eV": 5.79, "least_unscreened_plasma_energy_over_polarisations_eV": 4.99, "polarisation_of_plasmon_and_onset": "in the direction in which the crystal conducts best", "lowest_plasmon_eV": 12.06, "interband_onset_eV": null, "reflectance_percent": {"450 nm": 71, "550 nm": 71, "633 nm": 67, "650 nm": 67}, "permittivity_at_633_nm": {"ε1": -11, "ε2": 17}, "dip_in_reflectance": {"wavelength_nm": 630, "reflectance_percent": 67}, "interband_ε2": {"0.5 eV": 102, "0.75 eV": 62, "1 eV": 39, "1.25 eV": 24, "1.5 eV": 17, "2 eV": 17, "3 eV": 7.7, "5 eV": 2.6}, "plasmonic_quality_−ε1/ε2_at_633_nm": 0.63, "colour_CIELAB": {"L*": 87, "a*": -2, "b*": -1, "C*": 2}, "sunlight_absorbed_by_an_opaque_piece_percent": 24, "daylight_through_a_10_nm_film_percent": 22, "width_of_hyperbolic_range_eV": 0.0, "absorption_of_a_small_sphere_in_water_um2_per_um3": {"400 to 700 nm": 15, "700 to 1350 nm": 3.4}, "mean_interband_ε2_from_800_to_2500_nm": 44}, "structure": {"cell": {"a": 14.793, "b": 4.492, "c": 6.486, "beta": 111.63}, "sites": [["Mg", "4i", 0.1044, 0, 0.4417], ["Mg", "4i", 0.1669, 0, 0.9336], ["Mg", "4i", 0.3204, 0, 0.7466], ["Mg", "4i", 0.4736, 0, 0.2205], ["Rh", "2a", 0, 0, 0], ["Cu", "4i", 0.3119, 0, 0.3243]], "relaxed_in": "r²SCAN", "starting_structure": "a calculated one from the Alexandria database"}, "ground_state": {"method": "r²SCAN", "program": "dft", "energy_above_hull_meV_per_atom": 67, "magnetic_order": "none"}, "notes_on_the_results": {"notes": ["The free electrons' plasma energy is 5.79 eV (6.3 at 6° from c, 6.0 along b and 5.0 nearly perpendicular to the bc plane). The plasmon is given for light polarised in the direction in which the crystal conducts best. With the transitions between bands, the lowest plasmon lies at 12.06 eV, where that polarisation's ε₁ rises through zero and ε₂, with the free electrons' part, is 0.53.", "For light polarised in the direction in which the crystal conducts best, the ε₂ of the transitions between bands is already over 1 at 0.3 eV, the lowest energy that is looked at, so no onset is given. A clear window, in which it stays under 1 just above the plasmon, is looked for only where the plasmon lies under 5 eV.", "At 633 nm, by axis, ε is −19 + 14i at 9° from a, −8.5 + 18i along b and −5.9 + 19i nearly perpendicular to the ab plane. Depending on the polarisation, the reflectance runs from 60 to 77%, a contrast of 16 points by the unrounded values.", "The absorption of a small sphere of it in water has no strong, clear peak between 0.5 and 5 eV, but rises to 200 μm² per μm³ by 5 eV. The sphere's plasmon needs ε₁ near −3.5 and a small ε₂."]}, "run_times": {"this_property": ["r²SCAN single point with independent-particle optics (11 atoms, 320 k-points, 80-point k-mesh for the optics, 134 bands, k·p interpolation between the k-points): 34 s on 16 vCPUs (AMD EPYC)."]}}